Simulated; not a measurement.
{"material": "amorphous Be₂La₂O₅ on GaN", "family": "amorphous insulators on GaN and silicon carbide", "design": {"channel": "GaN", "host": "Be", "guest": "La", "share": 0.5, "nitrogen": 0}, "what": "one cell of amorphous Be₂La₂O₅", "formula": "Be24La24O60", "method": "Quenched from the melt with the learned potential PET-MAD, which also gave the vibrations, and relaxed with its cell in r²SCAN (our DFT code). The gap with vibrations is from one snapshot, so its difference from the gap at rest is noisy. A gap is at Γ. It passes over one filled level for every 20 anions, and up to as many empty ones that are spread over fewer than ten atoms. The optical permittivity is from r²SCAN in VASP.", "check_against_measurements": {"summary": "Barriers for holes were compared with 18 photoemission values from three groups, mostly of simple oxides on GaN. A change of insulator within one group's values was 0.63 eV off, against 1.03 eV for predicting no change, but among the metal oxides alone it was hardly better than predicting no change. Barriers for electrons failed the same check (1.6 eV off, no better than no change), and oxynitrides, the interface's own dipole and the other properties are unchecked.", "properties": {"barrier for holes": {"bar": "missed, with an error in a change of 0.63 eV, where 0.5 was allowed and predicting no change gives 1.03", "least_change_taken_as_resolved": "0.65 eV"}}, "failed": {"barrier for electrons": "an error in a change of 1.63 eV, against a bar of 0.50 and 1.60 for predicting no change"}}, "known_limit": "Against 12 measured cases on GaN and SiC, ten of this method's conduction edges were within about 0.8 eV, as often high as low. MgO's was about 3 eV too low, and that of an oxide of Al and Ti 1.5 eV too high. So a change in the barrier for electrons between insulators was no better than predicting none.", "caveats": ["By our own rule, a cell is partly crystallised if its cations' strongest Bragg peak is over half a perfect crystal's. Glassy ones have 0.15 to 0.4 of it, and some lie between.", "The hybrid's gaps of these glasses can miss those of real films by about 2 eV either way. Silica's is 9.9 eV against a measured 8.9 (Afanas'ev and Stesmans, 2000), and MgO's barriers on GaN are 2.3 eV for holes and 0.1 for electrons, against a measured 1.2 and 2.8 (Supardan and colleagues, 2019)."], "quench_ps": 13.8, "partly_crystallised": false, "density_g_cm3": 5.137, "optical_permittivity_zz": 3.759, "gap_ev": {"r2scan": 4.198, "hse06": 5.265, "dielectric_dependent_pbe0": 6.152, "dielectric_dependent_pbe0_with_vibrations": 5.643}, "cations": {"Be": {"anions_around": 3.417, "median_bond_angstrom": 1.582}, "La": {"anions_around": 6.833, "median_bond_angstrom": 2.484}}, "largest_force_left_ev_angstrom": 0.037, "structure_from_learned_potential": {"lattice_angstrom": [[11.322, 0.0, 0.0], [0.0, 11.322, 0.0], [0.0, 0.0, 11.322]], "sites_fractional": [["O", 0.5911, 0.3814, 0.1148], ["O", 0.1423, 0.8459, 0.8077], ["Be", 0.7639, 0.4929, 0.5499], ["O", 0.6972, 0.395, 0.4392], ["O", 0.324, 0.7513, 0.9326], ["La", 0.8674, 0.4816, 0.3268], ["O", 0.1182, 0.3201, 0.9348], ["La", 0.7754, 0.128, 0.9896], ["O", 0.9747, 0.6527, 0.3221], ["Be", 0.2882, 0.7724, 0.2686], ["O", 0.2126, 0.5221, 0.8611], ["La", 0.0326, 0.7974, 0.1729], ["O", 0.5055, 0.5907, 0.0633], ["La", 0.6746, 0.7172, 0.6806], ["O", 0.7525, 0.6272, 0.4885], ["La", 0.8671, 0.3461, 0.7439], ["O", 0.4303, 0.4978, 0.74], ["La", 0.5, 0.9731, 0.2608], ["La", 0.4051, 0.2684, 0.0903], ["O", 0.6871, 0.9358, 0.599], ["O", 0.2963, 0.9008, 0.2351], ["O", 0.3474, 0.724, 0.3791], ["La", 0.3219, 0.8587, 0.5417], ["Be", 0.0429, 0.9841, 0.4772], ["La", 0.6611, 0.2559, 0.275], ["Be", 0.3543, 0.3546, 0.3417], ["O", 0.3255, 0.7093, 0.6938], ["La", 0.55, 0.6626, 0.3771], ["La", 0.5877, 0.4615, 0.8931], ["O", 0.5079, 0.8158, 0.7874], ["Be", 0.3252, 0.442, 0.8176], ["Be", 0.0241, 0.4055, 0.5305], ["La", 0.1155, 0.6585, 0.7195], ["Be", 0.4847, 0.1476, 0.4515], ["Be", 0.1016, 0.4459, 0.886], ["O", 0.4344, 0.9441, 0.0596], ["O", 0.2799, 0.1059, 0.1276], ["O", 0.1344, 0.4899, 0.5891], ["O", 0.634, 0.9886, 0.9354], ["Be", 0.5162, 0.0454, 0.0038], ["O", 0.3556, 0.0138, 0.7111], ["O", 0.7005, 0.4724, 0.679], ["La", 0.2911, 0.5724, 0.0497], ["Be", 0.7464, 0.8219, 0.2107], ["O", 0.6103, 0.8129, 0.209], ["O", 0.8428, 0.2927, 0.1554], ["O", 0.0528, 0.2894, 0.6249], ["Be", 0.5842, 0.5121, 0.1431], ["Be", 0.3781, 0.7701, 0.8077], ["O", 0.741, 0.1745, 0.7214], ["Be", 0.8954, 0.0082, 0.2835], ["O", 0.0777, 0.7141, 0.9896], ["O", 0.1744, 0.9232, 0.0344], ["Be", 0.6116, 0.9478, 0.4883], ["O", 0.5152, 0.63, 0.5779], ["O", 0.159, 0.0164, 0.5364], ["O", 0.8102, 0.7459, 0.1102], ["O", 0.439, 0.1194, 0.9063], ["La", 0.207, 0.0776, 0.3156], ["Be", 0.7702, 0.6176, 0.1372], ["O", 0.4679, 0.2543, 0.3478], ["La", 0.279, 0.1761, 0.5922], ["O", 0.8516, 0.1424, 0.3381], ["O", 0.314, 0.4098, 0.2105], ["La", 0.7934, 0.1121, 0.536], ["O", 0.9877, 0.4954, 0.8324], ["Be", 0.2966, 0.9603, 0.0972], ["Be", 0.1957, 0.2635, 0.8408], ["O", 0.5777, 0.1244, 0.1189], ["La", 0.9127, 0.7677, 0.4822], ["La", 0.0476, 0.9962, 0.7426], ["O", 0.8954, 0.73, 0.7095], ["O", 0.8434, 0.5191, 0.0804], ["Be", 0.1492, 0.3797, 0.662], ["O", 0.2357, 0.2733, 0.3936], ["Be", 0.3314, 0.0753, 0.8327], ["Be", 0.1815, 0.8135, 0.9422], ["O", 0.6128, 0.0758, 0.4245], ["Be", 0.9228, 0.1918, 0.225], ["O", 0.8205, 0.8896, 0.3001], ["Be", 0.1175, 0.3074, 0.3311], ["O", 0.6779, 0.5709, 0.2266], ["O", 0.2047, 0.1288, 0.8364], ["O", 0.5278, 0.8554, 0.4476], ["O", 0.127, 0.7433, 0.5241], ["La", 0.0903, 0.1288, 0.0344], ["O", 0.3782, 0.053, 0.4378], ["O", 0.2054, 0.684, 0.2097], ["La", 0.2, 0.5702, 0.3998], ["O", 0.6816, 0.6477, 0.879], ["O", 0.7716, 0.3425, 0.9345], ["O", 0.946, 0.0965, 0.8866], ["O", 0.2542, 0.3365, 0.7393], ["La", 0.8905, 0.658, 0.9142], ["O", 0.485, 0.1987, 0.5863], ["O", 0.3871, 0.4669, 0.427], ["Be", 0.4184, 0.6125, 0.6693], ["O", 0.0619, 0.2227, 0.2392], ["O", 0.9175, 0.0603, 0.1459], ["Be", 0.8178, 0.3869, 0.0564], ["O", 0.8943, 0.4466, 0.55], ["O", 0.029, 0.9629, 0.3437], ["O", 0.0492, 0.408, 0.3877], ["La", 0.5538, 0.7863, 0.994], ["O", 0.3897, 0.3992, 0.9371], ["La", 0.526, 0.3998, 0.5605], ["La", 0.5627, 0.0388, 0.7441], ["O", 0.938, 0.9708, 0.5608]]}, "structure_after_r2scan": {"lattice_angstrom": [[11.284, 0.213, 0.006], [0.213, 11.339, 0.249], [0.006, 0.249, 11.403]], "sites_fractional": [["O", 0.5883, 0.3852, 0.1166], ["O", 0.1248, 0.8501, 0.8127], ["Be", 0.7607, 0.485, 0.5537], ["O", 0.687, 0.3982, 0.4442], ["O", 0.3219, 0.76, 0.9302], ["La", 0.868, 0.4878, 0.3372], ["O", 0.1332, 0.3216, 0.9371], ["La", 0.7716, 0.1259, 0.9967], ["O", 0.9799, 0.6515, 0.3294], ["Be", 0.2916, 0.7705, 0.271], ["O", 0.2115, 0.5264, 0.8585], ["La", 0.0308, 0.8003, 0.1716], ["O", 0.4976, 0.5974, 0.0697], ["La", 0.6758, 0.711, 0.679], ["O", 0.7577, 0.6222, 0.4857], ["La", 0.8715, 0.3365, 0.7522], ["O", 0.4326, 0.5042, 0.7456], ["La", 0.5014, 0.9777, 0.2548], ["La", 0.4005, 0.2725, 0.0977], ["O", 0.6871, 0.9344, 0.5957], ["O", 0.3002, 0.9, 0.2365], ["O", 0.3521, 0.7168, 0.3812], ["La", 0.3291, 0.8563, 0.5344], ["Be", 0.044, 0.9802, 0.4837], ["La", 0.6595, 0.2644, 0.2781], ["Be", 0.3477, 0.3467, 0.3418], ["O", 0.3248, 0.7177, 0.6968], ["La", 0.5591, 0.6639, 0.3764], ["La", 0.5891, 0.4657, 0.8995], ["O", 0.509, 0.8163, 0.7852], ["Be", 0.328, 0.4469, 0.8218], ["Be", 0.0261, 0.3986, 0.5347], ["La", 0.1138, 0.6653, 0.7168], ["Be", 0.4829, 0.1448, 0.4409], ["Be", 0.1056, 0.4472, 0.8866], ["O", 0.4339, 0.9484, 0.0566], ["O", 0.2787, 0.1063, 0.1274], ["O", 0.1252, 0.4928, 0.5911], ["O", 0.6373, 0.9875, 0.9364], ["Be", 0.5164, 0.049, 0.9992], ["O", 0.3569, 0.0148, 0.7115], ["O", 0.701, 0.4726, 0.6829], ["La", 0.2837, 0.5792, 0.0503], ["Be", 0.7494, 0.8179, 0.2055], ["O", 0.6132, 0.8132, 0.2065], ["O", 0.8367, 0.2841, 0.152], ["O", 0.0693, 0.2864, 0.6324], ["Be", 0.58, 0.5149, 0.145], ["Be", 0.3771, 0.7783, 0.8063], ["O", 0.7358, 0.1791, 0.7138], ["Be", 0.8965, 0.0036, 0.2845], ["O", 0.0816, 0.7122, 0.9973], ["O", 0.1731, 0.9262, 0.0352], ["Be", 0.6132, 0.9484, 0.4839], ["O", 0.5107, 0.6321, 0.5753], ["O", 0.1607, 0.0184, 0.5338], ["O", 0.8135, 0.739, 0.1104], ["O", 0.4412, 0.1232, 0.8982], ["La", 0.2005, 0.0714, 0.3154], ["Be", 0.7711, 0.6112, 0.1319], ["O", 0.4614, 0.2456, 0.3285], ["La", 0.2798, 0.1777, 0.5855], ["O", 0.8498, 0.1353, 0.3352], ["O", 0.3042, 0.4162, 0.2155], ["La", 0.7866, 0.1146, 0.5337], ["O", 0.9865, 0.4916, 0.836], ["Be", 0.2958, 0.962, 0.0973], ["Be", 0.2076, 0.2652, 0.841], ["O", 0.5762, 0.1273, 0.1112], ["La", 0.9145, 0.7729, 0.4807], ["La", 0.0514, 0.0151, 0.7418], ["O", 0.8903, 0.7214, 0.7043], ["O", 0.8423, 0.5127, 0.0747], ["Be", 0.1562, 0.3831, 0.666], ["O", 0.2327, 0.2612, 0.387], ["Be", 0.3346, 0.0764, 0.8303], ["Be", 0.179, 0.8187, 0.9428], ["O", 0.6124, 0.0741, 0.4144], ["Be", 0.9214, 0.189, 0.2244], ["O", 0.8244, 0.884, 0.2909], ["Be", 0.1145, 0.3058, 0.3279], ["O", 0.679, 0.5659, 0.2231], ["O", 0.2072, 0.1311, 0.8361], ["O", 0.5359, 0.8537, 0.444], ["O", 0.1261, 0.7479, 0.5241], ["La", 0.0904, 0.1345, 0.0317], ["O", 0.3788, 0.0501, 0.4341], ["O", 0.2076, 0.6884, 0.2134], ["La", 0.1994, 0.5671, 0.4001], ["O", 0.6848, 0.6483, 0.8819], ["O", 0.7666, 0.3392, 0.936], ["O", 0.9437, 0.1232, 0.8805], ["O", 0.2663, 0.3413, 0.741], ["La", 0.8946, 0.6561, 0.9147], ["O", 0.4876, 0.1953, 0.5726], ["O", 0.3744, 0.4418, 0.4408], ["Be", 0.4188, 0.6192, 0.672], ["O", 0.0569, 0.2256, 0.2385], ["O", 0.9256, 0.0556, 0.147], ["Be", 0.8153, 0.3824, 0.0552], ["O", 0.8896, 0.4252, 0.5504], ["O", 0.026, 0.9547, 0.3528], ["O", 0.0507, 0.4042, 0.3927], ["La", 0.5512, 0.7879, 0.9934], ["O", 0.3918, 0.4058, 0.9432], ["La", 0.5216, 0.398, 0.5759], ["La", 0.5648, 0.0365, 0.7431], ["O", 0.9396, 0.9756, 0.5678]]}, "run_times": ["r²SCAN and HSE06 on the channel's crystal in our DFT code (4 atoms): 11 s on 16 vCPUs (Intel Xeon).", "melt, quench and vibrations of the glass with PET-MAD, 6 runs (108 atoms): 2,300 to 4,019 s each on 4 vCPUs (AMD EPYC).", "r²SCAN relaxation of the glass in our DFT code, 6 runs (108 atoms): 173 to 615 s each on 16 vCPUs (AMD EPYC, Intel Xeon).", "levels of the glass in our DFT code, once with HSE06 and twice with dielectric-dependent PBE0, 6 runs (108 atoms): 226 to 389 s each on 16 vCPUs (AMD EPYC, Intel Xeon).", "melt and quench of the insulator on the channel with PET-MAD, 10 runs (294 atoms): 801 to 4,355 s each on 16 vCPUs (AMD EPYC, Intel Xeon).", "r²SCAN relaxation of the stack in our DFT code, 10 runs (384 atoms): 479 to 1,226 s each on 16 vCPUs (AMD EPYC, Intel Xeon)."]}